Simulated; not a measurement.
{"formula": "TaS2", "space_group": "R3m", "property": "Bader charges", "method": {"name": "r²SCAN+rVV10, with Bader's analysis of the density", "program": "our DFT code", "known_error": "In our tests on over 100 crystals, our DFT code's and VASP's mean charges of an element differed by 0.01 e in the median, and by about 0.3 e at most, in perchlorates, where our DFT code's match a calculation with all the electrons."}, "notes": ["Sites are numbered by element in the order of the structure's list, and are given only where an element's atoms differ by 0.05 e or more.", "A Bader charge is not an oxidation state: in a salt it's usually smaller, and in an alloy it also counts how the atoms share the space.", "Our own script averages the atoms' charges, and gives any maximum of the density on a bond between two like atoms of a non-metal or metalloid to those atoms.", "Electrons between the atoms, as in an electride, count as an atom's unless the density has a maximum there.", "The values leave out spin–orbit coupling."], "caution": "The crystal's structure or ground state is in some doubt; see the notes after the results.", "values": {"mean_charges_e": {"Ta": 1.91, "S": -0.95}, "charges_of_unlike_sites_e": {"Ta1": 1.97, "Ta2": 1.85}, "mean_basin_volumes_Å3": {"Ta": 12.4, "S": 22.9}}, "structure": {"cell": {"a": 3.344, "c": 36.008}, "sites": [["Ta", "3a", 0, 0, 0], ["Ta", "3a", 0, 0, 0.166], ["S", "3a", 0, 0, 0.2909], ["S", "3a", 0, 0, 0.4564], ["S", "3a", 0, 0, 0.5423], ["S", "3a", 0, 0, 0.7091]], "relaxed_in": "r²SCAN+rVV10", "starting_structure": "a calculated one from the Materials Project"}, "ground_state": {"method": "r²SCAN+rVV10", "program": "our DFT code", "energy_above_hull_meV_per_atom": 6, "magnetic_order": "ferromagnetic"}, "notes_on_the_results": {"notes": ["The remaining notes are on the crystal's structure and ground state.", "The crystal lies 6 meV per atom above another structure of this formula, a measured one (COD 9007815) in space group P6_3/mmc.", "DFT often gives a metal weak moments that the real one lacks, so this one's may not be real."]}, "run_times": {"this_property": ["Our DFT code, r²SCAN+rVV10 single point with Bader charges (6 atoms, 1,024 k-points, spin-polarised): 1.9 min on 16 vCPUs (AMD EPYC)."]}}